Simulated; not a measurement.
{"formula": "CaSb2O6", "space_group": "P-31m", "property": "relaxed structure and formation energy", "method": {"name": "r²SCAN", "program": "dft", "known_error": "On oxides and halides in our tests, it missed measured formation enthalpies by 0.07 eV per atom and volumes by 1% on average. Its competing phases and elements may have used one too. Put on one zero, their energies agreed within 0.13 meV per atom in nine of ten, but about one magnetic run in fifty ended in another state."}, "notes": ["A learned potential took the relaxation's first steps, and DFT finished it. No distortion of lower symmetry was looked for, except any that an order of spins or orbitals brings, so the crystal may be unstable against one.", "The values with spin–orbit coupling rest on a further run, with no atom moved. All the others leave it out.", "The hull is built from a list of measured and predicted phases of these elements, in the same method. Most of those were relaxed by a learned potential and then loosely by DFT, which in a few left the potential's cell as it was.", "The formation energy is relative to fcc Ca, rhombohedral Sb and O₂ molecules.", "The gap in r²SCAN is typically 20 to 30% too narrow, by our tests."], "structure": {"cell": {"a": 5.257, "c": 5.032}, "sites": [["Ca", "1a", 0, 0, 0], ["Sb", "2d", "1/3", "2/3", 0.5], ["O", "6k", 0.3682, 0, 0.2832]], "relaxed_in": "r²SCAN", "before_relaxation": {"source": "a measured one from the Crystallography Open Database", "space_group": "P-31m", "cell": {"a": 5.24, "c": 5.022}, "sites": [["Ca", "1a", 0, 0, 0], ["Sb", "2d", "1/3", "2/3", 0.5], ["O", "6k", 0.373, 0, 0.2899]]}}, "values": {"formation_energy_eV_per_atom": -2.07, "energy_above_hull_meV_per_atom": 0, "cohesive_energy_eV_per_atom": 4.76, "band_gap_eV": 3.66, "gap_is_direct": false, "least_direct_gap_eV": 4.01, "density_g_per_cm3": 5.23, "volume_Å3_per_atom": 13.38, "magnetic_order": "none", "formation_energy_with_spin_orbit_eV_per_atom": -2.061, "band_gap_with_spin_orbit_eV": 3.67, "least_direct_gap_with_spin_orbit_eV": 4.02, "dimensions_of_bonding": 3, "is_polar": false, "nearest_neighbours_Å": {"Sb–O": 1.99, "Ca–O": 2.4}, "neighbours": {"Ca": "6 O at 2.40 Å [CaO₆ octahedron]", "Sb": "6 O at 1.99 Å [SbO₆ octahedron, angles 81 to 94°]", "O": "2 Sb at 1.99 Å (99° apart) and 1 Ca at 2.40 Å"}, "shortest_distances_of_other_pairs_Å": {"Sb–Sb": 3.03, "Ca–Sb": 3.94}, "lowest_mixture_of_other_formulas": [{"formula": "Ca2Sb2O7", "space_group": "Imma", "share_of_atoms": 0.611, "formation_energy_eV_per_atom": -2.36, "structure_is_from": "the Materials Project"}, {"formula": "Sb2O5", "space_group": "C2/c", "share_of_atoms": 0.389, "formation_energy_eV_per_atom": -1.415}], "energy_above_that_mixture_meV_per_atom": -78}, "measured": ["Measured at 294 K: a = 5.240 Å and c = 5.022 Å (DeBoer et al., Acta Crystallographica C, 1994; COD 2009656). The relaxed volume is 0.8% larger. In the measured cell, the relaxed fractional coordinates put every atom within 0.05 Å of its measured place.", "Measured: band gap 3.6 eV (layered structure).", "Measured: volume 13.27 Å³/atom (294 K, diffraction)."], "notes_on_the_results": {"notes": ["Through its 6 O, Ca shares corners with 12 Sb. Through its 6 O, Sb shares edges with 3 Sb, and corners with 6 Ca.", "Learned potentials relaxed some other structures of this formula and put them higher, and DFT didn't calculate them. The nearest are in space groups P4_2/mnm and Pmn2_1, and are estimated to lie about 110 and 155 meV per atom higher.", "The relaxed crystal is itself among the listed phases, one from the Materials Project, and the Materials Project or the COD lists a sample in its space group.", "No moments survive from a start with parallel spins.", "The band gap is indirect, from a point near k = (0.34, 0.32, 0.25) to Γ. The least direct gap lies at Γ. Here k is in the reciprocal axes of the conventional cell."]}, "run_times": {"relaxation_and_ground_state": ["r²SCAN single point, 3 runs (9 atoms): from 6 s (4×4×4 k-mesh) to 12 s (392 k-points) on 4 vCPUs (Intel Xeon), summing to 27 s.", "r²SCAN relaxation (9 atoms, 96 k-points, 6 steps): 7 s on 4 vCPUs (Intel Xeon).", "r²SCAN single point with band energies, 3 runs (9 atoms, 96 k-points): from 9 s (bands at 15 k-points) to 13 s (bands at 66 k-points) on 4 vCPUs (Intel Xeon), summing to 32 s.", "r²SCAN+SOC single point with band energies (9 atoms, 4×4×4 k-mesh, bands at 11 k-points): 16 s on 4 vCPUs (Intel Xeon).", "Together these used 5.5 vCPU-minutes."]}}